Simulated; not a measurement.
{"formula": "Eu(SO4)(OH)", "space_group": "P2_1/c", "property": "magnetic ground state among collinear orders", "method": {"name": "r²SCAN", "program": "dft", "known_error": "On compounds whose moments are Eu's in our tests, it told rightly whether a magnet has a net moment or is an antiferromagnet in 40 of 65, gave a net moment to 25 of the 51 antiferromagnets, and gave moments to all 6 that have no magnetic order. Its competing phases and elements may have used one too. Put on one zero, their energies agreed within 0.13 meV per atom in nine of ten, but about one magnetic run in fifty ended in another state."}, "notes": ["The moments are spins alone, and a site's is that within a sphere whose radius is about 0.4 of its atom's shortest bond.", "A label such as O3 counts that element's sites, in the structure's order.", "r²SCAN puts Eu's filled 4f levels too high, which narrows the gap of a compound of divalent Eu or closes it, and its volume can be 5% too small. It also binds trivalent Eu too weakly, by about 0.6 eV for each Eu atom beyond its usual error, in our test against measurement.", "Beside the open 4f shell of trivalent Ce, Eu or Yb, the gap in r²SCAN usually opens at the 4f levels, and was 4 to 8 times too narrow in our tests on five oxides."], "caution": "Some of these results are doubtful; see the notes after them.", "structure": {"cell": {"a": 4.456, "b": 12.336, "c": 6.984, "beta": 111.12}, "sites": [["Eu", "4e", 0.1614, 0.063, 0.3015], ["H", "4e", 0.2064, 0.6533, -0.028], ["S", "4e", 0.4104, 0.1466, 0.892], ["O", "4e", 0.1969, 0.0692, 0.9506], ["O", "4e", 0.2377, 0.2493, 0.8268], ["O", "4e", 0.2287, 0.5829, 0.0379], ["O", "4e", 0.297, 0.6649, 0.4295], ["O", "4e", 0.4802, 0.0984, 0.7196]], "relaxed_in": "r²SCAN", "starting_structure": "a measured one from the Crystallography Open Database"}, "values": {"magnetic_order": "ferromagnetic", "kind_of_order_is_decided_in_this_method": false, "net_moment_μB_per_formula_unit": 6.0, "magnetisation_T": 0.78, "site_moments_μB": {"Eu": 5.98, "O3": -0.03}, "list_of_orders": [{"order": "parallel spins", "energy_meV_per_magnetic_atom": 0}, {"order": "spins opposed in none of the Eu–Eu pairs at 3.63 Å, none at 3.88 Å, all at 4.23 Å and half at 5.79 Å", "energy_meV_per_magnetic_atom": 0.8}, {"order": "spins opposed in none of the Eu–Eu pairs at 3.63 Å, none at 3.88 Å, none at 4.23 Å and all at 5.79 Å", "energy_meV_per_magnetic_atom": 0.8}, {"order": "spins opposed in half of the Eu–Eu pairs at 3.63 Å, half at 3.88 Å, half at 4.23 Å and half at 5.79 Å", "energy_meV_per_magnetic_atom": 1.7}, {"order": "spins opposed in all of the Eu–Eu pairs at 3.63 Å, all at 3.88 Å, all at 4.23 Å and none at 5.79 Å", "energy_meV_per_magnetic_atom": 2.7}]}, "ground_state": {"method": "r²SCAN", "program": "dft", "energy_above_hull_meV_per_atom": 0}, "notes_on_the_results": {"notes": ["By their coarse meshes of k-points, the list's energies can be several meV off.", "Its Eu has a moment of about 6 μB, which marks it as trivalent, or nearly so. The real trivalent ion has no moment in its ground state, since its orbital moment, which is left out here, cancels its spin. r²SCAN also puts its one empty majority-spin 4f level at or just above the Fermi level, which closes any real gap or makes it far too narrow.", "The magnetic order is undecided, since the lowest states are too close to rank with confidence. One of them has opposed spins and no net moment, and the values are for another.", "This is the lowest state found from 14 collinear starts. The list's distances and energies, per Eu, are from rougher runs with fewer k-points, on the structure relaxed from parallel spins. In the rougher runs, an opposed order at +2.9 meV per Eu has a gap in r²SCAN that is 0.13 eV wider than parallel spins'. The list leaves out further states, from +1.8 up."]}}